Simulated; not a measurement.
{"formula": "CaSi2O5", "space_group": "C2/c", "property": "refractive index and optical absorption", "method": {"name": "r²SCAN by independent particles, moved to HSE06's gap, without excitons, local fields, phonons or spin–orbit coupling", "program": "dft", "known_error": "In our tests on 54 crystals with direct gaps over 1.2 eV, it missed the refractive index measured below the gap by 3% on average, while Abbe numbers were about a quarter too high, and absorption near the edge was often only half the measured."}, "notes": ["The onsets share the error of HSE06's gap. In our tests on 19 crystals other than halides to which it gave over 6 eV, HSE06 missed the measured gap, mostly an edge of absorption, by 0.65 eV on average, and was usually too narrow.", "The remaining notes are on the crystal's structure and ground state.", "The gap in r²SCAN is typically 20 to 30% too narrow, by our tests."], "structure": {"cell": {"a": 6.355, "b": 8.393, "c": 6.561, "beta": 113.35}, "sites": [["Ca", "4e", 0, 0.3286, 0.25], ["Si", "4a", 0, 0, 0], ["Si", "4e", 0, 0.6858, 0.25], ["O", "4e", 0, 0.0593, 0.25], ["O", "8f", 0.0958, 0.2003, 0.6037], ["O", "8f", 0.1977, 0.4332, 0.9129]], "relaxed_in": "r²SCAN", "starting_structure": "a guess, made by putting other elements into another crystal's structure, and relaxing or resizing it with learned potentials"}, "values": {"refractive_index_at_long_wavelengths": 1.72, "electronic_permittivity": 2.96, "refractive_index_at_589_nm": 1.73, "refractive_index_at_589_nm_by_polarisation": {"at 22° from a": 1.72, "at 46° from c": 1.73, "along b": 1.76}, "birefringence_at_long_wavelengths": 0.037, "birefringence_at_589_nm": 0.038, "abbe_number": 81, "onset_of_direct_absorption_at_1_per_μm_eV": 7.49, "onset_above_band_gap_eV": 0.54, "onset_of_direct_absorption_at_10_per_μm_eV": 8.44, "direct_absorption_at_589_nm_per_μm": 0, "efficiency_of_an_ideal_solar_cell_0.5_μm_thick_by_direct_absorption_percent": 0.0}, "ground_state": {"method": "r²SCAN", "program": "dft", "energy_above_hull_meV_per_atom": 61, "magnetic_order": "none"}, "notes_on_the_results": {"notes": ["Every transition is moved up by 1.14 eV, which makes the least direct gap 7.19 eV, as in HSE06. The band gap in HSE06 is 6.96 eV, and without phonons nothing is absorbed between the two.", "The transition across r²SCAN's least direct gap, at Γ, is forbidden or nearly so: its Kane energy 2|p|²/m is under 0.01 eV. The first transition at that point whose mean Kane energy is 1 eV or more lies 0.24 eV higher.", "Direct absorption that is under 1 per μm, but can still matter in a thick piece, begins at the least direct gap of 7.19 eV.", "Some polarisation reaches 1 per μm at 7.43 eV, and at 8.05 eV all of them do, a spread of 0.62 eV. The first polarisation lies nearly perpendicular to the bc plane and the last at 5° from c, 82° apart.", "Up to 14 eV, the mean ε₂, smoothed, has a peak of 4.1 at 11.3 eV.", "The remaining notes are on the crystal's structure and ground state.", "The crystal's relaxation began in space group P-1 with 16 atoms in the primitive cell, and ended within 0.03 Å of the higher symmetry of space group C2/c."]}, "run_times": {"this_property": ["HSE06 single point with band energies (16 atoms, 45 k-points, bands at 7 k-points): 20 s on 16 vCPUs (AMD EPYC).", "r²SCAN single point with independent-particle optics, 2 runs (16 atoms, 120 k-points): 25 s (1 k-point for the optics, 39 empty bands) and 7.2 min (52 empty bands) on 4 vCPUs (AMD EPYC).", "Together these used 36 vCPU-minutes."]}}